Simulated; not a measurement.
{"formula": "Co7NiSi16", "space_group": "Fm-3m", "property": "phonon spectrum", "method": {"name": "harmonic phonons by finite displacements in r²SCAN", "program": "The DFT code for the forces and phonopy 4.13 for the interpolation, with our own scripts for the force constants and sums", "known_error": "In our tests on crystals that r²SCAN makes metals without moments, the entropy at 298 K was typically 2% from the measured one and at worst 13% too low (13 crystals), the highest optical frequency at Γ, without any longitudinal shift, typically 4% and at worst 14% (14), and the zone's boundary wasn't tested."}, "notes": ["The force constants are from frozen waves at 3 distinct wavevectors, on a superlattice that is at least 15 Å across.", "The electrons are smeared by 0.15 eV, which weakens any anomaly that comes from the Fermi surface.", "The sums over the modes are given whether or not the crystal survives to each temperature, and leave out anharmonicity, thermal expansion and the electrons' part.", "The k-points can move a metal's low modes far: in our tests a denser mesh raised one by half in one metal, and made a large imaginary one real in another.", "An instability that the Fermi surface causes between the calculated wavevectors could be missed, as could a weak one to a uniform strain.", "The Debye temperature is that of a Debye spectrum with the same mean frequency, and can lie far from the usual one, which rests on the sound waves.", "The dispersion's lines are in the reciprocal axes of the conventional cell, and run from Γ up to the wave that doubles the primitive cell. A point with * is interpolated, which is least sure for the lowest branches, and can make a real mode imaginary."], "structure": {"cell": {"a": 10.639}, "sites": [["Co", "4a", 0, 0, 0], ["Co", "24d", 0, 0.25, 0.25], ["Ni", "4b", 0.5, 0.5, 0.5], ["Si", "32f", 0.1248, 0.1248, 0.1248], ["Si", "32f", 0.3737, 0.3737, 0.3737]], "relaxed_in": "r²SCAN", "starting_structure": "an ordered model of a disordered alloy, made by putting other elements into a structure from the Materials Project or the Crystallography Open Database and relaxing it with the learned potential PET-OMat"}, "values": {"has_imaginary_modes": false, "highest_frequency_cm-1": 405, "optical_frequencies_at_gamma_cm-1": [121, 121, 121, 129, 129, 129, 135, 135, 198, 198, 198, 202, 202, 202, 274, 278, 278, 279, 279, 279, 285, 285, 285, 295, 295, 295, 315, 315, 315, 319, 319, 319, 321, 321, 326, 329, 329, 329, 341, 341, 341, 346, 346, 346, 356, 356, 356, 356, 364, 367, 367, 367, 372, 372, 372, 373, 373, 373, 376, 376, 393, 393, 393, 394, 396, 396, 396, 398, 398], "frequencies_at_zone_boundary_cm-1": {"L": [91, 91, 92, 92, 158, 163, 163, 166, 166, 166, 191, 196, 201, 201, 201, 201, 203, 205, 275, 275, 285, 285, 285, 288, 288, 288, 290, 290, 291, 291, 294, 294, 299, 302, 302, 307, 321, 323, 323, 324, 326, 326, 327, 331, 331, 331, 331, 331, 362, 362, 366, 366, 378, 380, 381, 381, 385, 386, 386, 387, 387, 388, 388, 388, 390, 391, 396, 397, 400, 400, 400, 400], "X": [127, 130, 130, 133, 133, 134, 134, 139, 177, 181, 181, 186, 202, 205, 206, 211, 238, 238, 250, 250, 254, 254, 258, 262, 270, 273, 280, 280, 284, 284, 288, 290, 308, 308, 308, 308, 316, 320, 320, 322, 325, 328, 352, 352, 353, 357, 357, 357, 358, 362, 362, 362, 362, 365, 370, 370, 372, 377, 378, 378, 381, 381, 383, 391, 392, 395, 398, 400, 400, 400, 401, 403]}, "dispersion_cm-1": {"(ζ, 0, 0)": {"ζ = 0": [0, 0, 0, 121, 121, 121, 129, 129, 129, 135, 135, 198, 198, 198, 202, 202, 202, 274, 278, 278, 279, 279, 279, 285, 285, 285, 295, 295, 295, 315, 315, 315, 319, 319, 319, 321, 321, 327, 329, 329, 329, 341, 341, 341, 346, 346, 346, 356, 356, 356, 356, 364, 367, 367, 367, 372, 372, 372, 373, 373, 373, 376, 376, 393, 393, 393, 394, 396, 396, 396, 398, 398], "ζ = 1/2*": [69, 69, 110, 126, 131, 131, 138, 148, 148, 150, 157, 182, 182, 203, 205, 214, 214, 272, 273, 275, 275, 275, 281, 287, 287, 288, 291, 291, 291, 291, 297, 300, 303, 303, 305, 313, 313, 321, 322, 322, 326, 326, 329, 338, 353, 357, 359, 360, 360, 363, 363, 366, 366, 366, 368, 371, 371, 373, 377, 382, 385, 385, 389, 389, 393, 394, 394, 395, 395, 398, 400, 405], "ζ = 1": [127, 130, 130, 133, 133, 134, 134, 139, 177, 181, 181, 186, 202, 205, 206, 211, 238, 238, 250, 250, 254, 254, 258, 262, 270, 273, 280, 280, 284, 284, 288, 290, 308, 308, 308, 308, 316, 320, 320, 322, 325, 328, 352, 352, 353, 357, 357, 357, 358, 362, 362, 362, 362, 365, 370, 370, 372, 377, 378, 378, 381, 381, 383, 391, 392, 395, 398, 400, 400, 400, 401, 403]}, "(ζ, ζ, 0)": {"ζ = 0": [0, 0, 0, 121, 121, 121, 129, 129, 129, 135, 135, 198, 198, 198, 202, 202, 202, 274, 278, 278, 279, 279, 279, 285, 285, 285, 295, 295, 295, 315, 315, 315, 319, 319, 319, 321, 321, 327, 329, 329, 329, 341, 341, 341, 346, 346, 346, 356, 356, 356, 356, 364, 367, 367, 367, 372, 372, 372, 373, 373, 373, 376, 376, 393, 393, 393, 394, 396, 396, 396, 398, 398], "ζ = 1/2*": [71, 97, 128, 129, 133, 138, 154, 160, 162, 176, 179, 182, 186, 193, 193, 196, 247, 255, 256, 260, 264, 273, 277, 280, 283, 285, 290, 293, 293, 298, 299, 300, 300, 308, 309, 310, 311, 312, 316, 317, 320, 327, 331, 338, 339, 339, 352, 354, 359, 360, 361, 367, 369, 374, 375, 378, 379, 380, 383, 385, 387, 390, 390, 391, 392, 394, 395, 396, 396, 397, 402, 403], "ζ = 1": [127, 130, 130, 133, 133, 134, 134, 139, 177, 181, 181, 186, 202, 205, 206, 211, 238, 238, 250, 250, 254, 254, 258, 262, 270, 273, 280, 280, 284, 284, 288, 290, 308, 308, 308, 308, 316, 320, 320, 322, 325, 328, 352, 352, 353, 357, 357, 357, 358, 362, 362, 362, 362, 365, 370, 370, 372, 377, 378, 378, 381, 381, 383, 391, 392, 395, 398, 400, 400, 400, 401, 403]}, "(ζ, ζ, ζ)": {"ζ = 0": [0, 0, 0, 121, 121, 121, 129, 129, 129, 135, 135, 198, 198, 198, 202, 202, 202, 274, 278, 278, 279, 279, 279, 285, 285, 285, 295, 295, 295, 315, 315, 315, 319, 319, 319, 321, 321, 327, 329, 329, 329, 341, 341, 341, 346, 346, 346, 356, 356, 356, 356, 364, 367, 367, 367, 372, 372, 372, 373, 373, 373, 376, 376, 393, 393, 393, 394, 396, 396, 396, 398, 398], "ζ = 1/4*": [49, 49, 109, 119, 119, 134, 140, 140, 152, 155, 155, 189, 189, 190, 206, 212, 212, 277, 277, 277, 278, 281, 281, 281, 285, 285, 291, 299, 302, 302, 305, 305, 306, 310, 310, 311, 311, 313, 318, 324, 324, 327, 335, 335, 344, 348, 352, 352, 355, 355, 365, 368, 368, 372, 374, 374, 377, 377, 379, 380, 387, 389, 389, 391, 391, 392, 394, 394, 394, 397, 401, 401], "ζ = 1/2": [91, 91, 92, 92, 158, 163, 163, 166, 166, 166, 191, 196, 201, 201, 201, 201, 203, 205, 275, 275, 285, 285, 285, 288, 288, 288, 290, 290, 291, 291, 294, 294, 299, 302, 302, 307, 321, 323, 323, 324, 326, 326, 327, 331, 331, 331, 331, 331, 362, 362, 366, 366, 378, 380, 381, 381, 385, 386, 386, 387, 387, 388, 388, 388, 390, 391, 396, 397, 400, 400, 400, 400]}}, "density_of_states": {"bin_width_cm-1": 25, "percent_of_modes": [0, 0, 1, 1, 3, 5, 5, 5, 3, 2, 5, 14, 12, 9, 13, 20, 3]}, "mean_frequency_cm-1": 296, "mean_frequency_by_element_cm-1": {"Co": 252, "Ni": 232, "Si": 319}, "debye_temperature_of_the_mean_frequency_K": 567, "widest_gap_cm-1": 0, "zero_point_energy_meV_per_atom": 55.0, "vibrational_free_energy_meV_per_atom": {"50 K": 55, "100 K": 54, "200 K": 46, "298 K": 30, "600 K": -59, "1000 K": -234}, "vibrational_entropy_J_per_K_mol_atoms": {"50 K": 0.6, "100 K": 3.4, "200 K": 12.1, "298 K": 19.7, "600 K": 35.6, "1000 K": 48.0}, "isochoric_heat_capacity_J_per_K_mol_atoms": {"50 K": 1.7, "100 K": 7.6, "200 K": 17.2, "298 K": 20.9, "600 K": 23.8, "1000 K": 24.5}, "isochoric_specific_heat_at_298_K_J_per_g_K": 0.545, "mean_on_site_force_constant_N_per_m": {"Co": 251, "Ni": 212, "Si": 178}, "rms_displacement_along_one_axis_at_298_K_Å": {"Co": 0.062, "Ni": 0.065, "Si": 0.067}, "rms_displacement_along_one_axis_at_0_K_Å": {"Co": 0.037, "Ni": 0.038, "Si": 0.046}}, "ground_state": {"method": "r²SCAN", "program": "dft", "energy_above_hull_meV_per_atom": 0, "magnetic_order": "none"}, "notes_on_the_results": {"notes": ["The zone's boundary is listed only where a wave doubles the cell. The softest mode there has 43% of its kinetic energy on Co, 42% on Si and 16% on Ni, and moves the atoms mostly across the wavevector.", "The spectrum has no gap wider than 6 cm⁻¹."]}, "run_times": {"this_property": ["r²SCAN single point, 23 runs: from 13 s (24 atoms, 8×8×8 k-mesh) to 6.1 min (48 atoms, 256 k-points) on 16 vCPUs (AMD EPYC), summing to 82 min.", "phonopy, phonon spectrum and thermal properties from given force constants (24 atoms): 3 s on 4 vCPUs (AMD EPYC).", "phonopy, phonon density of states from given force constants (24 atoms): 2 s on 4 vCPUs (AMD EPYC).", "phonopy, phonon dispersion from given force constants (24 atoms): 2 s on 4 vCPUs (AMD EPYC).", "Together these used 22 vCPU-hours."]}}